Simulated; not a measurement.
{"formula": "TlCdBr3", "space_group": "Pnma", "property": "spin–orbit splittings at the band edges", "method": {"name": "r²SCAN with spin–orbit coupling", "program": "dft", "known_error": "In our tests on 11 semiconductors with no atom heavier than tellurium, r²SCAN's split-off energies were typically 5% under the measured ones (in Carrier and Wei, arXiv:cond-mat/0403409), while its gaps are usually too narrow, and its spin splittings have had only one test against measurement (Sakano et al., arXiv:1205.3005)."}, "notes": ["The bands, and so the gap, were made self-consistent with spin–orbit coupling, with no atom moved.", "The crystal has an inversion, which with time reversal keeps every level twofold, so no band's spins are split.", "Coordinates of k are in the reciprocal axes of the conventional cell.", "The remaining notes are on the crystal's structure and ground state.", "Without spin–orbit coupling, the gap in r²SCAN+rVV10 of a halide of Tl or Pb is typically about 10% too narrow.", "With spin–orbit coupling a gap in r²SCAN+rVV10 is usually too narrow, so it needn't be nearer the real one than the gap without."], "structure": {"cell": {"a": 9.331, "b": 4.115, "c": 15.331}, "sites": [["Tl", "4c", 0.0666, 0.25, 0.1758], ["Cd", "4c", 0.3333, 0.25, 0.9431], ["Br", "4c", 0.2093, 0.25, 0.7856], ["Br", "4c", 0.3361, 0.25, 0.5067], ["Br", "4c", 0.4744, 0.25, 0.1056]], "relaxed_in": "r²SCAN+rVV10", "starting_structure": "a measured one from the Crystallography Open Database"}, "values": {"r²SCAN_gap_without_the_coupling_eV": 3.16, "r²SCAN_gap_with_the_coupling_eV": 2.88, "valence_top_at": "Γ", "conduction_bottom_at": "near k = (0, 0.47, 0)", "valence_spin_splitting_meV": 0, "valence_spin_splitting_coefficient_α_eV_Å": 0, "conduction_spin_splitting_meV": 0, "conduction_spin_splitting_coefficient_α_eV_Å": 0}, "ground_state": {"method": "r²SCAN+rVV10", "program": "dft", "energy_above_hull_meV_per_atom": 0, "magnetic_order": "none"}, "notes_on_the_results": {"notes": ["Without the coupling, neither edge is a threefold level that lies clear of the other bands, so no split-off energy is given."]}, "run_times": {"this_property": ["r²SCAN single point, 2 runs (20 atoms): 16 s (16 k-points) and 30 s (72 k-points) on 4 vCPUs (AMD EPYC).", "r²SCAN single point with band energies, 2 runs (20 atoms, 16 k-points): 11 s (bands at 20 k-points) and 15 s (bands at 45 k-points) on 16 vCPUs (AMD EPYC).", "r²SCAN single point with band energies (20 atoms, 16 k-points, bands at 7 k-points): 20 s on 4 vCPUs (AMD EPYC).", "r²SCAN+SOC single point with band energies (20 atoms, 16 k-points, with a search for the band edges over many further k-points): 39 s on 16 vCPUs (AMD EPYC).", "Together these used 22 vCPU-minutes."]}}